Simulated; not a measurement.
{"material": "amorphous Zr₇₉Ti₂₁ oxide", "nominal_atomic_percent": {"O": 66.67, "Ti": 7.0, "Zr": 26.33}, "how_its_cells_were_made": "The learned potential PET-MAD-S 1.6 cooled 6 melts of about 100 atoms (starting temperature 3200 to 3900 K) at 71 to 240 K/ps, with its pressure corrected to DFT's, to 45% of their starting temperature, and then to 300 K in a few ps. VASP, in r²SCAN+rVV10 without spin, then relaxed each glass's atoms and volume at 0 K. Springs kept the hot anions from pairing. So fast a quench leaves more disorder than a real glass has, and the composition may really crystallise or unmix.", "cell": "Number 3 of 6. One cell's values scatter about the glass's.", "atoms_in_the_cell": {"O": 66, "Ti": 7, "Zr": 26}, "structure": {"method": "A learned potential's quench, last relaxed in r²SCAN+rVV10 by our DFT code.", "cubic_cell_side_angstrom": 10.488, "positions_angstrom": {"O": [[5.21, 2.26, 1.12], [7.17, 3.99, 6.17], [0.37, 9.09, 6.76], [5.48, 10.08, 1.48], [8.46, 9.41, 5.97], [5.39, 5.09, 0.17], [5.8, 4.61, 2.67], [2.84, 10.36, 0.4], [10.41, 2.38, 3.83], [8.79, 8.92, 3.3], [3.19, 4.89, 1.49], [6.67, 6.04, 8.61], [6.27, 9.45, 4.02], [0.07, 0.55, 9.01], [9.77, 6.73, 6.36], [3.74, 2.05, 9.64], [3.21, 7.86, 2.63], [7.84, 3.64, 3.7], [8.21, 1.03, 4.06], [3.71, 7.17, 0.18], [1.9, 5.18, 4.23], [5.29, 0.01, 9.23], [7.36, 1.51, 6.39], [2.42, 10.38, 8.25], [5.56, 2.17, 4.06], [0.89, 6.72, 1.24], [0.23, 1.27, 1.25], [9.96, 1.98, 6.88], [0.22, 3.27, 9.9], [1.78, 2.42, 8.12], [9.23, 9.46, 0.87], [5.99, 9.95, 6.84], [0.78, 8.32, 9.8], [9.6, 6.4, 3.45], [2.43, 2.75, 3.46], [7.71, 3.69, 1.2], [3.95, 3.58, 5.47], [5.59, 3.39, 8.58], [0.43, 10.15, 4.5], [3.13, 4.59, 9.37], [8.49, 5.94, 0.68], [4.41, 1.46, 6.9], [0.46, 4.43, 2.11], [4.13, 8.06, 5.66], [6.42, 7.21, 2.48], [1.34, 7.56, 4.49], [7.72, 2.3, 9.44], [2.25, 2.87, 0.82], [1.85, 4.53, 6.72], [2.76, 10.19, 5.63], [2.48, 7.28, 7.46], [8.74, 4.55, 8.27], [4.53, 6.04, 4.26], [7.83, 10.38, 8.77], [7.18, 5.97, 4.65], [1.89, 2.03, 5.73], [3.3, 0.18, 3.23], [10.06, 4.19, 5.7], [0.56, 5.67, 9.01], [4.39, 5.4, 7.07], [7.92, 0.8, 1.57], [1.09, 9.32, 2.31], [8.89, 7.66, 8.59], [7.19, 8.26, 0.01], [6.85, 7.5, 6.56], [4.91, 8.11, 8.43]], "Ti": [[1.25, 3.6, 5.01], [0.82, 6.23, 3.08], [1.03, 2.7, 2.33], [7.23, 10.43, 5.33], [4.08, 3.58, 0.32], [2.29, 9.33, 3.81], [4.56, 0.58, 0.29]], "Zr": [[9.89, 8.29, 5.0], [5.89, 7.61, 4.76], [7.8, 5.4, 2.56], [0.56, 7.5, 7.94], [1.36, 4.83, 0.2], [8.72, 2.66, 5.34], [5.73, 4.25, 4.71], [2.22, 8.43, 0.79], [3.63, 3.32, 7.57], [0.98, 0.53, 6.9], [8.95, 0.83, 10.11], [4.51, 6.27, 2.0], [9.33, 7.62, 0.02], [6.32, 1.43, 8.08], [1.7, 1.4, 9.89], [3.0, 6.22, 5.77], [7.29, 4.33, 9.75], [9.86, 0.1, 2.77], [7.15, 9.13, 1.85], [6.94, 8.58, 8.4], [0.17, 3.82, 7.89], [7.95, 5.8, 6.79], [6.86, 2.29, 2.44], [3.96, 9.58, 7.25], [3.66, 1.53, 4.74], [4.62, 6.2, 8.95]]}}, "density": {"method": "The volume that VASP's r²SCAN+rVV10 gave after the learned potential's quench.", "known_error": "It was 4% from the measured density (root mean square) in 45 oxide glasses and dense films.", "g_per_cm3": 5.42}, "thermal_conductivity": {"method": "Calculated by the harmonic theory of Allen and Feldman, in r²SCAN+rVV10 without spin, by our plane-wave PAW DFT code. That relaxed the cell's atoms again at its volume, to 0.003 eV/Å, and found its force constants by perturbation theory, at 500 eV and Γ. They were interpolated to 4×4×4 wavevectors, with the long-ranged forces of the Born charges. A mode's diffusivity sums its couplings to the others by the heat flux, and we gave that sum's delta function a Gaussian's standard deviation of 1.2 meV, which is four spacings of the lower half of the modes. The modes have Bose–Einstein statistics, and the structure is frozen at every temperature. Anharmonicity, the long free paths of sound waves, any electrons' heat and a film's interfaces are left out.", "known_error": "It usually reads low, and it failed its check on films. For about 55 bulk oxide glasses at room temperature, it gave a median 0.8 of the measured value, and 0.65 to 1.1 for eight in ten. About a quarter of those were measured as diffusivities, which we multiplied by our own heat capacities. For 19 oxide and nitride films the median was 0.8 too, but that range was 0.5 to 1.6, and it predicted the changes between one laboratory's films no better than assuming none. In–Zn and In–Ga–Zn oxides read 0.45 to 0.75, and no oxide of Hf or Zr could be checked. Other temperatures are nearly unchecked, and the cold values can be much lower still, as Si₃N₄'s was at 100 K.", "at_300_k_w_per_m_k": 1.11, "along_x_y_and_z_at_300_k_w_per_m_k": [1.04, 1.15, 1.15], "by_temperature_w_per_m_k": {"100 K": 0.519, "150 K": 0.75, "200 K": 0.915, "250 K": 1.03, "300 K": 1.11, "400 K": 1.21, "500 K": 1.27, "600 K": 1.3}}, "dielectric_response": {"method": "Perturbation theory in r²SCAN+rVV10 by our DFT code, on a shifted 2×2×2 mesh, with the ions' part from the harmonic modes at Γ. One soft mode can dominate that part in a cell.", "known_error": "These weren't themselves checked against measurements. In 356 oxide cells both constants were a median 2% above those of a method in VASP, whose static constant erred by about 25% against measured oxides. That one was 1.6 to 1.8 times too high for five of nine films with much La or Zr, and only 0.4 to 0.6 of the four highest measured constants, those of Nb₂O₅, SrTa₂O₆, LaLuO₃ and a bismuth borate.", "electronic_dielectric_constant": 5.07, "static_dielectric_constant": 26.9, "mean_born_charges_e": {"O": -2.58, "Ti": 4.73, "Zr": 5.28}}, "notes_on_the_results": {"remarks": ["1 of the 6 melts showed Bragg peaks at first, and ended amorphous only when cooled again, faster."]}, "run_times": ["r²SCAN+rVV10 relaxation, perturbation theory with a field and Allen–Feldman sums in our DFT code (99 atoms): 496 s on 16 vCPUs (AMD EPYC)."]}